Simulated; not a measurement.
{"formula": "IrCuAu", "space_group": "P4/nmm", "property": "plasma frequency and Fermi velocity", "method": {"name": "r²SCAN", "program": "The DFT code and BoltzTraP2 26.3.1", "known_error": "In our tests on 28 metals, its plasma frequencies missed the measured ones by 13% in the median and were mostly too high, most of all in the magnets Fe and FeSn, at 1.7 and 2.6 times the measured."}, "notes": ["BoltzTraP2 interpolated the bands from 1377 irreducible k-points. The sums over the Fermi surface are at 300 K, without spin–orbit coupling. The plasma frequency is Drude's, unscreened. All electrons are taken to have one mean free path λ, which isn't calculated. Correlations that make electrons heavier are left out."], "structure": {"origin_choice": 2, "cell": {"a": 2.753, "c": 11.478}, "sites": [["Ir", "2c", 0.25, 0.25, 0.0775], ["Cu", "2c", 0.25, 0.25, 0.7651], ["Au", "2c", 0.25, 0.25, 0.3999]], "relaxed_in": "r²SCAN", "starting_structure": "a calculated one from the Alexandria database"}, "values": {"plasma_frequency_eV": 5.3, "rms_fermi_velocity_1e5_m_per_s": 6.82, "resistivity_times_mean_free_path_1e-16_ohm_m2": 13.6, "lowest_plasma_frequency_eV": 4.12, "highest_plasma_frequency_eV": 5.8, "resistivity_times_mean_free_path_along_best_axis_1e-16_ohm_m2": 11.4, "resistivity_times_mean_free_path_along_worst_axis_1e-16_ohm_m2": 22.6}, "ground_state": {"method": "r²SCAN", "program": "dft", "energy_above_hull_meV_per_atom": 63, "magnetic_order": "none"}, "notes_on_the_results": {"notes": ["The plasma frequency is 5.80 eV in the ab plane and 4.12 along c, with a root mean square of 5.30. On their own k-mesh, these sums have 0.34 states per eV and atom at the Fermi level.", "The resistivity times λ is 11.4 × 10⁻¹⁶ Ω m² in the ab plane and 22.6 along c, with a harmonic mean of 13.6."]}, "run_times": {"this_property": ["r²SCAN single point with band energies, 5 runs (6 atoms, 512 k-points): from 12 s (bands at 98 k-points) to 27 s (bands at 320 k-points) on 4 vCPUs (AMD EPYC), summing to 1.7 min.", "r²SCAN single point with band energies, 3 runs (6 atoms, 512 k-points): from 8 s (bands at 570 k-points) to 10 s (bands at 688 k-points) on 16 vCPUs (AMD EPYC), summing to 28 s.", "BoltzTraP2, band interpolation and Boltzmann transport, 4 runs (6 atoms, 8 bands): from 16 s (570 irreducible k-points) to 60 s (1,377 irreducible k-points) on 4 vCPUs, summing to 2.0 min.", "Together these used 23 vCPU-minutes."]}}